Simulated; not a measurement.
{"formula": "Na2Ba2UO2S4", "space_group": "P-1", "property": "point defect", "of": {"defect": "K on Ba's site"}, "method": {"name": "HSE06 supercell at one k-point, with the atoms held where r²SCAN left them after a search in PBEsol, and corrected for its size", "program": "VASP 6.6.1, with our DFT code for the band gap and the permittivities, and pydefect 0.10.1 for the correction", "known_error": "Only two deep acceptors' levels were checked, which were 0.06 and 0.13 eV deeper than measured; it binds localised holes less deeply than our study in r²SCAN, by up to 2 eV in the widest gaps."}, "notes": ["Charges from +1 to −1 were calculated, in a supercell of 55 atoms whose images lie 10.6 Å apart. There, at one mean-value k-point, away from Γ, VASP relaxed nine defect structures with PBEsol, and then, with r²SCAN, the best at each charge that the defect held. A relaxation stops, often at its first step in the second functional, once it is predicted to gain under 4 meV more in the first or 8 meV in the second, and that gain is counted. One that runs out of steps may have up to 50 meV left. The size correction (after Kumagai and Oba) uses a static permittivity of 10.6 to 15.3 by axis.", "Only the nearest neighbours are listed, so longer bonds may be left out.", "The remaining notes are on the crystal's structure and ground state.", "The gap in r²SCAN is typically 20 to 30% too narrow, by our tests."], "caution": "Some of these results are doubtful; see the notes after them.", "values": {"host_band_gap_eV": 2.56, "stable_charges": [0, -1], "further_charges_may_be_stable": true, "transition_levels": [{"charges": "0/-1", "above_valence_band_eV": 0.49, "below_conduction_band_eV": 2.07}]}, "structure": {"cell": {"a": 6.394, "b": 6.744, "c": 6.793, "alpha": 81.21, "beta": 67.13, "gamma": 72.77}, "sites": [["Na", "2i", 0.1291, 0.4063, 0.2104], ["Ba", "2i", 0.4187, 0.8095, 0.3247], ["U", "1a", 0, 0, 0], ["O", "2i", 0.2353, 0.0845, 0.0445], ["S", "2i", 0.1016, 0.1988, 0.6177], ["S", "2i", 0.319, 0.6576, 0.8196]], "relaxed_in": "r²SCAN", "starting_structure": "a measured one from the Crystallography Open Database"}, "ground_state": {"method": "r²SCAN", "program": "our DFT code", "energy_above_hull_meV_per_atom": 0, "magnetic_order": "none"}, "notes_on_the_results": {"notes": ["VASP then ran HSE06 on two of the defect's structures and on the perfect cell, with the atoms held. Those are the states that were stable in r²SCAN or might become so, and the hybrid hasn't tested any other charge. The valence-band top is the perfect cell's highest level, moved by r²SCAN's step from its k-point to the true top, and the gap of 2.6 eV is HSE06's by our DFT code. These values leave out spin–orbit coupling, which narrows the ground state's gap by 0.07 eV.", "As the Fermi level rises through the gap, the defect's charge goes from 0 to −1. (0/−1) lies 0.49 eV above the valence-band top and 2.07 eV below the conduction-band bottom. No positive state was found to be stable in the gap (but no starting structure put a second hole into the first one's distortion).", "Counting from the valence-band top, the study from r²SCAN's energies, in the same gap, has (0/−1) at 0.72 eV. That study's energy at a charge of 0 isn't plain r²SCAN's, whose self-interaction tends to spread a carrier. The trapped hole's energy is taken from its orbital, as calculated in the same structure without that carrier.", "At a charge of −1, it has 2 O at 2.85 Å and 5 S at 3.24 to 3.32 Å, where Ba had 2 O at 2.79 Å and 5 S at 3.20 to 3.23 Å. At a charge of 0, with one unpaired electron and 83% of the atoms' spin on two S, it has 2 O at 2.82 to 2.89 Å and 5 S at 3.24 to 3.62 Å, where Ba had 2 O at 2.79 Å and 5 S at 3.20 to 3.23 Å.", "With self-interaction taken out, the study in r²SCAN traps a hole 0.72 eV from the valence-band top, at a charge of 0. Methods can differ by half an eV or more on such a carrier, even on one structure.", "Much of the conduction-band bottom lies on U, whose 5f levels r²SCAN misplaces, so the defect's levels are less sure than usual.", "HSE06 often makes so wide a gap too narrow, by a few tenths of an eV or, in the widest, by over 2 eV, so levels may lie further from one edge or both than is given, and one just inside the true gap may be missed."]}, "run_times": {"this_property": ["Our DFT code, r²SCAN single point (11 atoms, 36 k-points): 7 s on 4 vCPUs (AMD EPYC).", "Our DFT code, HSE06 single point with band energies (11 atoms, 75 k-points, bands at 4 k-points): 3.0 min on 32 vCPUs (AMD EPYC).", "Our DFT code, r²SCAN single point with band energies (11 atoms, 80 k-points, bands at 4 k-points): 20 s on 4 vCPUs (AMD EPYC).", "Our DFT code, r²SCAN DFPT Γ-point phonons, permittivity and Born charges with their ground state (11 atoms, 120 k-points, 288-point k-mesh for the field's response in a reduced basis, 8×8×8 k-mesh for the sum of the electric susceptibility): 7.3 min on 16 vCPUs (AMD EPYC).", "pydefect, finite-size charge corrections, 18 runs: 2 to 4 s each on 4 vCPUs, summing to 47 s.", "Its runs, timed or not, include those on the perfect crystal, and the semilocal search for the defect's structures."]}}